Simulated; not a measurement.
{"property": "capture of carriers at a defect's level", "host": "α-quartz SiO₂", "formula": "SiO2", "space_group": "P3_221", "defect": "S on a site of O next to Zr on a site of Si", "symbol": "S_O–Zr_Si", "level": "(+3/+2)", "method": "Every value is calculated by DFT, and not measured, in our plane-wave PAW DFT code. Each is under its method's name: the screened hybrid HSE06; DD-r²SCAN, which is r²SCAN with a share of 1/ε∞ = 0.417 of unscreened exact exchange; the middle-range hybrid HISS; or plain r²SCAN, whose gap is too narrow. The cell has 144 sites, on r²SCAN's lattice, with one mean-value k-point and smooth cutoffs centred on 510 eV (HSE06 and HISS) and 540 eV (DD-r²SCAN and r²SCAN). Each charge's start came from a search of many sites, shapes and spins in r²SCAN and HSE06, on an earlier build. HSE06 relaxed those starts. To find two states that a downhill path joins, one charge's structure is then given the other charge and relaxed. Each method relaxed both states at those spins, and followed each along the line through the minima, with closed shells kept unpolarised. Lower electronic states were searched for at both minima's structures, and not at the other points. The points take a looser SCF tolerance than the default, which moved a test's energy by under 0.2 meV. Where the carrier leaves its orbital on the defect, the difference of the two curves is extended as a straight line. Levels have Kumagai and Oba's correction (Phys. Rev. B 89, 195205), and count from that method's own band edges. The ions beyond the cell are added, as a second vibration that a point charge displaces, to the relaxation energies, Huang–Rhys factors, light, barriers and cross-sections. Cross-sections follow Alkauskas, Yan and Van de Walle (Phys. Rev. B 90, 075202), on each method's anharmonic curves. All take HSE06's electron–phonon coupling with the bands within 26 meV of the edge, uncorrected for the cell's charge, and a point charge's Sommerfeld factor at HSE06's harmonic mean mass. That analysis is by our own code. There is no spin–orbit coupling, dispersion term, vibrational entropy or narrowing of the gap by vibrations.", "lab_check": {"result": "This kind missed most of the marks that were set before it was compared with measurements. Only its levels passed. The figures are HSE06's, mostly for Si, Ge and GaN, and no gate oxide or silicon nitride was checked.", "levels": "Passed in HSE06 and DD-r²SCAN, and missed in the other two. 55 of 57 were found, and missed by 0.13 eV on average (10% of the gap), and by up to 0.67. DD-r²SCAN's missed by 0.13, HISS's by 0.18 and r²SCAN's by 0.28. Differences within a host missed by 0.14 eV, which is 90% of their mean size, though those over 0.2 eV had the right sign in 93% of pairs. The only three in oxides (Ga₂O₃ and ZnO) were all about 0.4 eV too shallow (34 to 71% of their depth). HSE06's gaps of GaN and AlN are 8% too narrow, and the other hybrids' 5 to 16% too wide. Oxides' gaps may be further off.", "relaxation_energies": "Missed. 20 were too large by 0.17 eV on average (53% of the measured mean), as an offset and not a factor, and the other hybrids' were larger still. In GaN about 0.07 eV of that comes from how the measured ones are defined. Changes within a host were good to 28%, and those over 0.1 eV had the right sign in 96% of pairs. Ten phonon energies were 37% too low, largely as they leave out the ions beyond the cell.", "light": "Missed. All 16 energies were too low, by 0.45 eV on average (17%; DD-r²SCAN's missed by 12% and HISS's by 11%) and by up to 1.3 in ZnO, though changes over 0.2 eV within a host all had the right sign. Ten widths in GaN were within 11% on average, but their order was unreliable.", "cross_sections": "Missed badly. 30 of 44 got a value. The 16 that release under three times their relaxation energy were off by a median factor of 10, and by up to 10⁵. The other 14 were off by a median factor of about 6,000, and by up to 10¹⁰ or more, nearly all too low, as were all 7 at attractive centres.", "barriers": "Missed. The cross-sections' own had a value for only 11, which missed by 0.02 eV on average, or as much as their size. Of the 16 classical barriers on the curves, 8 were under 0.1 eV, and the rest were 0.12 to 2.3 eV. So a high barrier or a small cross-section here doesn't show that the real capture is slow."}, "known_error": "A random sample, of 69 levels of 25 defects, was repeated in HSE06 in a cell about twice as large, at one k-point. In gaps over 2 eV the levels moved by 0.3% of the gap on average, the relaxation energies by 1.5% of their mean and the barriers by 5% of theirs. In narrower gaps those were 1.3%, 7% and 27%, the last mostly in a few cases. Cross-sections typically moved under twofold, but at worst by over 10⁵ (in Ge). By the later, fuller set of those repeats, about one in nine distances between the minima, and one in seven Huang–Rhys factors, moved by 10% or more. Searching 26 crossings in all coordinates changed their barriers by about 20% of their mean, and lowered 5 by over 0.1 eV. In a small cell, VASP's HSE06 repeated 172 sums of the two relaxation energies to 0.3% of their mean in the wider gaps, and to 0.5% in the narrower. In one more it ended in another electronic state, and was 55% higher. A barrier that rests on an extended curve is rough. Searching 61 defects again, with three times the random moves, found a lower state at 7 of their 183 stable charges (4%).", "definitions": "Q is the mass-weighted distance along the straight line from the higher charge's minimum (x = 0) to the lower's (x = 1). A charge's relaxation energy is its energy at the other's structure above its own minimum. Its phonon energy is from the cell's curvature along Q about that minimum, and its Huang–Rhys factor counts the phonons in its relaxation. A barrier on the curves is the least classical energy at which the two states meet, with the carrier at its band's edge. Tunnelling or a crossing off the line can make a real activation energy far lower, and a repulsive centre's field adds to it. Marcus's is (released − λ)²/4λ, for the mean relaxation energy λ, where the two are within twofold. A capture is inverted if it releases more than the final charge's relaxation energy. Light's energies are vertical ones, between the level and that band's edge. They're given where they lie in the gap and both charges keep the carrier on the defect, and don't show that it glows. A width is at half height, for a Gaussian. It takes one vibration along the line for all those in the cell, and so is narrower than they would give wherever soft and stiff ones both take part. A cross-section is for direct capture by many phonons alone, into one final structure, and is the coefficient over √(3kT/m), with the density-of-states mass. It leaves out capture through excited or hydrogen-like states, other vibrations, Auger capture and light, so a real one can be far larger. The carrier is taken to be in its band, though many oxides trap holes by themselves. A host's atom between the sites, with an empty site beside it, has sometimes just swung aside by about 1 Å, with its bonds whole. A small v is a vacancy.", "notes_with_values_in_HSE06_unless_they_name_another_method": ["Some of these results are doubtful; see the notes after them."], "band_gap_eV": {"HSE06": 7.82, "DD-r²SCAN": 10.58, "HISS": 8.97, "r²SCAN": 6.61}, "level_above_valence_band_eV": {"HSE06": 1.09, "DD-r²SCAN": 2.76, "HISS": 1.75, "r²SCAN": 0.26}, "distance_between_the_minima_u½Å": {"HSE06": 10.3, "DD-r²SCAN": 10.73, "HISS": 10.52, "r²SCAN": 9.77}, "longest_move_of_an_atom_Å": {"HSE06": 0.68, "DD-r²SCAN": 0.69, "HISS": 0.68, "r²SCAN": 0.7}, "part_of_each_relaxation_energy_from_ions_beyond_the_cell_eV": 0.33, "states": [{"charge": 3, "net_spin_μB": 1, "structure_in_HSE06": "One S lies between the sites, with 1 O at 1.58 Å and 1 Si at 2.35 Å. One Zr lies between the sites, with 6 O at 1.88 to 2.63 Å. A 2-fold site of O is empty, 1.02 Å from the S and 3.53 Å from the Zr. A 4-fold site of Si is empty, 1.71 Å from the S and 2.14 Å from the Zr. The two empty sites are 1.62 Å apart. Those two atoms are 3.82 Å apart.", "relaxation_is_a_rough_one_from_an_extended_curve_in": "r²SCAN", "relaxation_energy_eV": {"HSE06": 1.88, "DD-r²SCAN": 2.03, "HISS": 2.01, "r²SCAN": 1.68}, "phonon_energy_meV": {"HSE06": 23, "DD-r²SCAN": 23, "HISS": 23, "r²SCAN": 22}, "Huang_Rhys_factor": {"HSE06": 69.0, "DD-r²SCAN": 75.0, "HISS": 74.0, "r²SCAN": 63.0}}, {"charge": 2, "net_spin_μB": 0, "structure_in_HSE06": "One S lies between the sites, with 1 O at 1.79 Å, 1 Si at 2.25 Å and 1 Zr at 3.21 Å. One Zr lies between the sites, with 5 O at 1.85 to 2.30 Å and 1 S at 3.21 Å. A 2-fold site of O is empty, 1.06 Å from the S and 3.15 Å from the Zr. A 4-fold site of Si is empty, 1.63 Å from the S and 1.61 Å from the Zr. The two empty sites are 1.62 Å apart. Those two atoms are 3.21 Å apart.", "relaxation_energy_eV": {"HSE06": 1.47, "DD-r²SCAN": 1.56, "HISS": 1.52, "r²SCAN": 1.46}, "phonon_energy_meV": {"HSE06": 25, "DD-r²SCAN": 25, "HISS": 25, "r²SCAN": 24}, "Huang_Rhys_factor": {"HSE06": 48.0, "DD-r²SCAN": 51.0, "HISS": 50.0, "r²SCAN": 49.0}}], "electron_capture": {"reaction": "S_O–Zr_Si(+3) + e⁻ → S_O–Zr_Si(+2)", "centre": "attractive", "energy_released_eV": {"HSE06": 6.73, "DD-r²SCAN": 7.82, "HISS": 7.22, "r²SCAN": 6.35}, "barrier_on_the_curves_eV": {"HSE06": "over 2.5", "DD-r²SCAN": "over 2.5", "HISS": "over 2.5", "r²SCAN": "over 2.5"}, "Marcus's_barrier_eV": {"HSE06": "over 2.5", "DD-r²SCAN": "over 2.5", "HISS": "over 2.5", "r²SCAN": "over 2.5"}, "emitted_light_eV": {"HSE06": 5.25, "DD-r²SCAN": 6.26, "HISS": 5.7, "r²SCAN": 4.89}, "its_width_at_0_K_eV": {"HSE06": 0.5, "DD-r²SCAN": 0.5, "HISS": 0.5, "r²SCAN": 0.5}, "absorbed_light_that_frees_the_carrier_eV": {"DD-r²SCAN": 9.86}, "doubts_on_the_cross_section": "In HSE06 the capture releases over three times its relaxation energy, where one vibration gives far too little, and other routes usually take over. An attractive centre often captures much faster through its hydrogen-like states.", "direct_multiphonon_cross_section_at_300_K_cm²": {"HSE06": "under 1e-24", "DD-r²SCAN": "under 1e-24", "HISS": "under 1e-24", "r²SCAN": "under 1e-24"}, "in_HSE06": {"coupling_eV_per_u½Å": 0.01, "coupling_taken_at": "S_O–Zr_Si(+2)", "Sommerfeld_factor_at_300_K": 76.0}}, "hole_capture": {"reaction": "S_O–Zr_Si(+2) + h⁺ → S_O–Zr_Si(+3)", "centre": "repulsive", "energy_released_eV": {"HSE06": 1.09, "DD-r²SCAN": 2.76, "HISS": 1.75, "r²SCAN": 0.26}, "barrier_on_the_curves_eV": {"HISS": 0.02}, "Marcus's_barrier_eV": {"HSE06": 0.05, "DD-r²SCAN": 0.13, "HISS": 0.0, "r²SCAN": 0.27}, "emitted_light_eV": {"DD-r²SCAN": 0.72}, "its_width_at_0_K_eV": {"DD-r²SCAN": 0.52}, "absorbed_light_that_frees_the_carrier_eV": {"HSE06": 2.57, "DD-r²SCAN": 4.32, "HISS": 3.27, "r²SCAN": 1.72}, "no_cross_section": "No usable electron–phonon coupling was obtained."}, "agreement_between_methods": {"the_level_lies": {"in the gap's lower half": "HSE06, DD-r²SCAN, HISS and r²SCAN"}, "the_lower_barrier_on_the_curves_is": {"the hole's": "HSE06, DD-r²SCAN, HISS and r²SCAN"}, "the_electron's_capture_is": {"inverted": "HSE06, DD-r²SCAN, HISS and r²SCAN"}, "the_hole's_capture_is": {"not inverted": "HSE06, HISS and r²SCAN", "inverted": "DD-r²SCAN"}, "range_of_λ_among_the_hybrids_as_percent_of_its_mean": 7}, "atoms_in_HSE06": {"orbital_that_takes_the_carrier": "By Löwdin's projections at x = 0.5 and one k-point, which can make like atoms differ, it has 75% on S1 (mostly p) and 11% on O1 (mostly p), and 0% on the half of the atoms that is furthest from the defect.", "bonds_and_near_distances_that_change_most_Å_from_+3_to_+2": ["O1–Zr1 3.462 → 2.213", "O4–Zr1 2.241 → 3.330", "S1–Zr1 3.820 → 3.213", "O5–Zr1 2.627 → 2.965", "O1–S1 1.579 → 1.793", "Si1–S1 2.345 → 2.253"], "columns": "atom | place at x = 0, in Å from the defect's middle | move to x = 1, in Å | moments at x = 0 and 1, in μB | Bader charges likewise", "nearest_atoms": ["S1 | 1.41 0.25 0.45 | -0.04 -0.03 -0.15 | 0.68 0.00 | 0.62 -0.14", "Zr1 | -2.16 0.17 -0.91 | 0.63 0.21 -0.15 | 0.01 0.00 | 2.71 2.70", "O1 | 1.29 0.42 -1.11 | -0.63 0.20 -0.18 | 0.17 0.00 | -1.37 -1.33", "Si1 | 1.49 -1.94 1.30 | -0.13 0.09 -0.10 | 0.02 0.00 | 3.22 3.21", "O2 | -0.96 -1.30 -0.89 | -0.18 -0.16 0.05 | 0.00 0.00 | -1.42 -1.43", "O3 | -1.30 1.34 0.29 | -0.13 0.04 0.20 | 0.02 0.00 | -1.42 -1.41", "O4 | -3.84 -0.59 0.36 | -0.28 -0.05 0.40 | 0.00 0.00 | -1.62 -1.68", "O5 | -2.26 -1.45 -2.98 | 0.11 -0.17 -0.18 | 0.00 0.00 | -1.67 -1.68"]}, "curves_in_HSE06": {"columns": "x | Q in u½Å | the cell's energy in eV above its own minimum, of S_O–Zr_Si(+3) | of S_O–Zr_Si(+2). Brackets mark a point that the curve leaves out, as one charge's electrons are changing their state there or before it, and a dash one that wasn't obtained.", "points": ["-0.45 | -4.68 | 2.665 | 4.605", "-0.36 | -3.72 | 1.451 | 3.251", "-0.26 | -2.65 | 0.632 | 2.264", "-0.18 | -1.82 | 0.263 | 1.752", "0.00 | 0.00 | 0.000 | 1.143", "0.17 | 1.72 | 0.143 | 0.908", "0.33 | 3.43 | 0.440 | 0.780", "0.50 | 5.15 | 0.747 | 0.626", "0.67 | 6.87 | 0.996 | 0.399", "0.83 | 8.58 | 1.217 | 0.140", "1.00 | 10.30 | 1.552 | 0.000", "1.18 | 12.17 | 2.395 | 0.334", "1.24 | 12.72 | 2.823 | 0.623", "1.33 | 13.67 | (3.844) | 1.454", "1.41 | 14.51 | – | 2.672"]}, "host_crystal": {"primitive_cell_Å": ["4.9192 0.0000 0.0000", "-2.4596 4.2602 0.0000", "0.0000 0.0000 5.4160"], "supercell_matrix": [[-2, 1, 0], [-2, -3, 0], [2, 1, 2]], "nearest_image_Å": 13, "means_over_directions_in_r²SCAN": {"optical_permittivity": 2.4, "static_permittivity": 4.5, "mean_longitudinal_optical_phonon_meV": 124}, "masses_of_one_band_and_valley_in_HSE06": {"electron": {"density_of_states": 0.49, "harmonic_mean": 0.49}, "hole": {"density_of_states": 4.2, "harmonic_mean": 3.0}}}, "notes_on_the_results": {"notes_with_values_in_HSE06_unless_they_name_another_method": ["In S_O–Zr_Si(+3), S has left its site.", "In S_O–Zr_Si(+3), Zr has left its site.", "This S_O–Zr_Si(+2) lies 0.59 eV above the lowest that was found at that charge, and so is metastable. The level between the two charges' lowest states is at 0.51 eV from the valence band's edge.", "In S_O–Zr_Si(+2), S has left its site.", "In S_O–Zr_Si(+2), Zr has left its site.", "In HSE06, DD-r²SCAN, HISS and r²SCAN the charge correction of S_O–Zr_Si(+3) is large or fits poorly, so the level is less sure.", "In HSE06, DD-r²SCAN, HISS and r²SCAN an atom moves by over 0.6 Å, so one straight vibration describes the change only roughly.", "A level that involves a strongly relaxed state can depend on the cell. "]}, "run_times": ["HSE06 relaxation and search for lower electronic states in our DFT code, 4 runs (144 atoms): 20 to 29 s each on one H100.", "HSE06 in our DFT code: both charges' relaxations, the points of both curves, and the searches for lower electronic states (144 atoms): 138 s on one H100.", "HSE06 relaxation of the perfect supercell, and band edges in the primitive cell, in our DFT code (144 atoms): 15 s on one H200.", "HSE06 electron–phonon couplings with the band edges in our DFT code (144 atoms): 111 s on one H100.", "DD-r²SCAN in our DFT code: both charges' relaxations, the points of both curves, and the searches for lower electronic states (144 atoms): 204 s on one H100.", "DD-r²SCAN relaxation of the perfect supercell, and band edges in the primitive cell, in our DFT code (144 atoms): 14 s on one H200.", "HISS in our DFT code: both charges' relaxations, the points of both curves, and the searches for lower electronic states (144 atoms): 204 s on one H100.", "HISS relaxation of the perfect supercell, and band edges in the primitive cell, in our DFT code (144 atoms): 24 s on one H200.", "r²SCAN in our DFT code: both charges' relaxations, the points of both curves, and the searches for lower electronic states (144 atoms): 695 s on 32 vCPUs (AMD EPYC 9755).", "r²SCAN relaxation of the perfect supercell, and band edges in the primitive cell, in our DFT code (144 atoms): 10 s on 32 vCPUs (AMD EPYC)."]}